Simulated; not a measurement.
{"formula": "GeTa(PO4)3", "space_group": "R3c", "property": "infrared spectrum", "method": {"name": "r²SCAN, from the harmonic vibrations at Γ and the Born charges", "program": "dft", "known_error": "In our tests of r²SCAN on 200 measured infrared and Raman lines of 41 crystals, half of the frequencies were within 1.6% and nine in ten within 7%, soft ones worst, but no intensity was compared with a measurement."}, "notes": ["By symmetry, the optical modes are 16A1 + 33E, seen in both Raman and infrared spectra; and 17A2, seen in neither.", "Only a few kinds of bond are examined in naming a mode's motion, so it may also stretch others.", "The lines are at their harmonic, transverse frequencies, and a negative one is imaginary. Stability away from Γ wasn't calculated. Intensities are areas, averaged over directions and for a mole of the formula as it's written. A relative one has the largest as 100, and is null where symmetry forbids the line. Brackets give the direction of the field that is absorbed. Only the main shares of the kinetic energy are given.", "The values leave out spin–orbit coupling.", "The remaining notes are on the crystal's structure and ground state.", "In a wide-gap oxide of Ti, V, Nb, Ta, Mo or W, the gap in r²SCAN is typically 0 to 15% below the measured edge of absorption, by our tests.", "With spin–orbit coupling a gap in r²SCAN is usually too narrow, so it needn't be nearer the real one than the gap without."], "caution": "Some of these results are doubtful; see the notes after them.", "values": {"infrared_active_lines": 49, "strongest_line_cm-1": null, "as_calculated_for_the_unstable_structure": {"strongest_line_cm-1": 952, "its_intensity_km_per_mol": 4889, "total_intensity_km_per_mol": 20512, "highest_polar_longitudinal_frequency_cm-1": 1285, "lines": [{"frequency_cm-1": -42, "symmetry": "A2", "relative_intensity": null, "raman_active": false, "kinetic_energy": "O 96%", "motion": "turns PO₄ groups"}, {"frequency_cm-1": 11, "symmetry": "E (⊥ c)", "relative_intensity": 0, "raman_active": true, "kinetic_energy": "O 88%", "motion": "turns PO₄ groups"}, {"frequency_cm-1": 114, "symmetry": "E (⊥ c)", "relative_intensity": 0, "raman_active": true, "kinetic_energy": "O 83%", "motion": "turns PO₄ groups"}, {"frequency_cm-1": 115, "symmetry": "A1 (∥ c)", "relative_intensity": 0, "raman_active": true, "kinetic_energy": "O 63%, Ge 18%, Ta 18%", "motion": "turns PO₄ groups"}, {"frequency_cm-1": 128, "symmetry": "E (⊥ c)", "relative_intensity": 0, "raman_active": true, "kinetic_energy": "O 83%", "motion": "turns PO₄ groups"}, {"frequency_cm-1": 146, "symmetry": "A1 (∥ c)", "relative_intensity": 0, "raman_active": true, "kinetic_energy": "O 59%, P 20%, Ta 17%", "motion": "shifts PO₄ groups"}, {"frequency_cm-1": 147, "symmetry": "E (⊥ c)", "relative_intensity": 2, "raman_active": true, "kinetic_energy": "Ta 56%, O 19%"}, {"frequency_cm-1": 154, "symmetry": "A2", "relative_intensity": null, "raman_active": false, "kinetic_energy": "Ta 59%, O 17%"}, {"frequency_cm-1": 161, "symmetry": "E (⊥ c)", "relative_intensity": 0, "raman_active": true, "kinetic_energy": "O 46%, Ta 28%, P 17%"}, {"frequency_cm-1": 174, "symmetry": "A1 (∥ c)", "relative_intensity": 0, "raman_active": true, "kinetic_energy": "O 88%", "motion": "turns PO₄ groups"}, {"frequency_cm-1": 189, "symmetry": "A2", "relative_intensity": null, "raman_active": false, "kinetic_energy": "O 83%", "motion": "turns PO₄ groups"}, {"frequency_cm-1": 192, "symmetry": "E (⊥ c)", "relative_intensity": 0, "raman_active": true, "kinetic_energy": "O 58%, Ge 19%, P 17%"}, {"frequency_cm-1": 206, "symmetry": "A1 (∥ c)", "relative_intensity": 0, "raman_active": true, "kinetic_energy": "O 74%"}, {"frequency_cm-1": 217, "symmetry": "E (⊥ c)", "relative_intensity": 0, "raman_active": true, "kinetic_energy": "O 74%, Ge 16%"}, {"frequency_cm-1": 220, "symmetry": "A2", "relative_intensity": null, "raman_active": false, "kinetic_energy": "O 78%", "motion": "shifts PO₄ groups"}, {"frequency_cm-1": 246, "symmetry": "E (⊥ c)", "relative_intensity": 6, "raman_active": true, "kinetic_energy": "O 73%, Ge 16%"}, {"frequency_cm-1": 249, "symmetry": "A2", "relative_intensity": null, "raman_active": false, "kinetic_energy": "O 56%, Ta 20%, Ge 20%"}, {"frequency_cm-1": 263, "symmetry": "E (⊥ c)", "relative_intensity": 12, "raman_active": true, "kinetic_energy": "O 66%, Ta 27%"}, {"frequency_cm-1": 264, "symmetry": "A1 (∥ c)", "relative_intensity": 16, "raman_active": true, "kinetic_energy": "O 66%, Ge 17%"}, {"frequency_cm-1": 273, "symmetry": "E (⊥ c)", "relative_intensity": 2, "raman_active": true, "kinetic_energy": "O 78%"}, {"frequency_cm-1": 279, "symmetry": "A2", "relative_intensity": null, "raman_active": false, "kinetic_energy": "O 64%, Ge 29%"}, {"frequency_cm-1": 292, "symmetry": "E (⊥ c)", "relative_intensity": 1, "raman_active": true, "kinetic_energy": "O 61%, Ge 30%"}, {"frequency_cm-1": 306, "symmetry": "E (⊥ c)", "relative_intensity": 8, "raman_active": true, "kinetic_energy": "O 83%"}, {"frequency_cm-1": 315, "symmetry": "A2", "relative_intensity": null, "raman_active": false, "kinetic_energy": "O 76%", "motion": "shifts PO₄ groups"}, {"frequency_cm-1": 323, "symmetry": "A1 (∥ c)", "relative_intensity": 1, "raman_active": true, "kinetic_energy": "O 88%"}, {"frequency_cm-1": 324, "symmetry": "E (⊥ c)", "relative_intensity": 6, "raman_active": true, "kinetic_energy": "O 90%"}, {"frequency_cm-1": 340, "symmetry": "E (⊥ c)", "relative_intensity": 20, "raman_active": true, "kinetic_energy": "O 82%"}, {"frequency_cm-1": 368, "symmetry": "A1 (∥ c)", "relative_intensity": 11, "raman_active": true, "kinetic_energy": "O 82%, Ge 16%"}, {"frequency_cm-1": 376, "symmetry": "E (⊥ c)", "relative_intensity": 5, "raman_active": true, "kinetic_energy": "O 96%", "motion": "bends PO₄ groups"}, {"frequency_cm-1": 386, "symmetry": "A2", "relative_intensity": null, "raman_active": false, "kinetic_energy": "O 86%", "motion": "shifts PO₄ groups"}, {"frequency_cm-1": 394, "symmetry": "E (⊥ c)", "relative_intensity": 6, "raman_active": true, "kinetic_energy": "O 76%, Ge 16%"}, {"frequency_cm-1": 414, "symmetry": "E (⊥ c)", "relative_intensity": 0, "raman_active": true, "kinetic_energy": "O 96%", "motion": "bends PO₄ groups"}, {"frequency_cm-1": 426, "symmetry": "E (⊥ c)", "relative_intensity": 0, "raman_active": true, "kinetic_energy": "O 94%", "motion": "bends PO₄ groups"}, {"frequency_cm-1": 428, "symmetry": "A1 (∥ c)", "relative_intensity": 1, "raman_active": true, "kinetic_energy": "O 93%", "motion": "bends PO₄ groups"}, {"frequency_cm-1": 445, "symmetry": "A2", "relative_intensity": null, "raman_active": false, "kinetic_energy": "O 85%", "motion": "bends PO₄ groups"}, {"frequency_cm-1": 451, "symmetry": "E (⊥ c)", "relative_intensity": 0, "raman_active": true, "kinetic_energy": "O 96%", "motion": "bends PO₄ groups"}, {"frequency_cm-1": 452, "symmetry": "A1 (∥ c)", "relative_intensity": 0, "raman_active": true, "kinetic_energy": "O 93%", "motion": "bends PO₄ groups"}, {"frequency_cm-1": 459, "symmetry": "A2", "relative_intensity": null, "raman_active": false, "kinetic_energy": "O 91%", "motion": "bends PO₄ groups"}, {"frequency_cm-1": 529, "symmetry": "E (⊥ c)", "relative_intensity": 0, "raman_active": true, "kinetic_energy": "O 61%, P 37%", "motion": "bends PO₄ groups"}, {"frequency_cm-1": 557, "symmetry": "A1 (∥ c)", "relative_intensity": 0, "raman_active": true, "kinetic_energy": "P 47%, O 44%", "motion": "bends PO₄ groups"}, {"frequency_cm-1": 561, "symmetry": "E (⊥ c)", "relative_intensity": 0, "raman_active": true, "kinetic_energy": "P 51%, O 46%", "motion": "bends PO₄ groups"}, {"frequency_cm-1": 567, "symmetry": "A2", "relative_intensity": null, "raman_active": false, "kinetic_energy": "O 56%, P 44%", "motion": "bends PO₄ groups"}, {"frequency_cm-1": 571, "symmetry": "E (⊥ c)", "relative_intensity": 1, "raman_active": true, "kinetic_energy": "O 52%, P 42%", "motion": "bends PO₄ groups"}, {"frequency_cm-1": 588, "symmetry": "A2", "relative_intensity": null, "raman_active": false, "kinetic_energy": "P 52%, O 48%", "motion": "bends PO₄ groups"}, {"frequency_cm-1": 590, "symmetry": "E (⊥ c)", "relative_intensity": 0, "raman_active": true, "kinetic_energy": "O 50%, P 42%", "motion": "bends PO₄ groups"}, {"frequency_cm-1": 590, "symmetry": "A1 (∥ c)", "relative_intensity": 0, "raman_active": true, "kinetic_energy": "O 55%, P 37%", "motion": "bends PO₄ groups"}, {"frequency_cm-1": 634, "symmetry": "A1 (∥ c)", "relative_intensity": 5, "raman_active": true, "kinetic_energy": "O 57%, P 43%", "motion": "bends PO₄ groups"}, {"frequency_cm-1": 639, "symmetry": "E (⊥ c)", "relative_intensity": 0, "raman_active": true, "kinetic_energy": "O 59%, P 39%", "motion": "bends PO₄ groups"}, {"frequency_cm-1": 665, "symmetry": "E (⊥ c)", "relative_intensity": 2, "raman_active": true, "kinetic_energy": "O 61%, P 33%", "motion": "bends PO₄ groups"}, {"frequency_cm-1": 673, "symmetry": "A2", "relative_intensity": null, "raman_active": false, "kinetic_energy": "O 61%, P 32%", "motion": "bends PO₄ groups"}, {"frequency_cm-1": 952, "symmetry": "E (⊥ c)", "relative_intensity": 100, "raman_active": true, "kinetic_energy": "O 67%, P 33%", "motion": "stretches P–O antisymmetrically"}, {"frequency_cm-1": 960, "symmetry": "A1 (∥ c)", "relative_intensity": 55, "raman_active": true, "kinetic_energy": "O 66%, P 34%", "motion": "stretches P–O antisymmetrically"}, {"frequency_cm-1": 970, "symmetry": "E (⊥ c)", "relative_intensity": 23, "raman_active": true, "kinetic_energy": "O 73%, P 27%", "motion": "stretches P–O antisymmetrically"}, {"frequency_cm-1": 1048, "symmetry": "E (⊥ c)", "relative_intensity": 10, "raman_active": true, "kinetic_energy": "O 69%, P 31%", "motion": "stretches P–O antisymmetrically"}, {"frequency_cm-1": 1055, "symmetry": "E (⊥ c)", "relative_intensity": 5, "raman_active": true, "kinetic_energy": "O 63%, P 37%", "motion": "stretches P–O antisymmetrically"}, {"frequency_cm-1": 1058, "symmetry": "A2", "relative_intensity": null, "raman_active": false, "kinetic_energy": "O 76%, P 23%", "motion": "stretches P–O antisymmetrically"}, {"frequency_cm-1": 1084, "symmetry": "E (⊥ c)", "relative_intensity": 14, "raman_active": true, "kinetic_energy": "O 79%, P 21%", "motion": "stretches P–O"}, {"frequency_cm-1": 1095, "symmetry": "E (⊥ c)", "relative_intensity": 7, "raman_active": true, "kinetic_energy": "O 90%", "motion": "stretches P–O"}, {"frequency_cm-1": 1107, "symmetry": "A1 (∥ c)", "relative_intensity": 21, "raman_active": true, "kinetic_energy": "O 75%, P 25%", "motion": "stretches P–O"}, {"frequency_cm-1": 1122, "symmetry": "A2", "relative_intensity": null, "raman_active": false, "kinetic_energy": "O 87%", "motion": "stretches P–O"}, {"frequency_cm-1": 1127, "symmetry": "E (⊥ c)", "relative_intensity": 15, "raman_active": true, "kinetic_energy": "O 83%, P 16%", "motion": "stretches P–O"}, {"frequency_cm-1": 1138, "symmetry": "E (⊥ c)", "relative_intensity": 44, "raman_active": true, "kinetic_energy": "O 68%, P 32%", "motion": "stretches P–O antisymmetrically"}, {"frequency_cm-1": 1162, "symmetry": "A1 (∥ c)", "relative_intensity": 16, "raman_active": true, "kinetic_energy": "O 88%", "motion": "stretches P–O"}, {"frequency_cm-1": 1242, "symmetry": "A2", "relative_intensity": null, "raman_active": false, "kinetic_energy": "O 73%, P 27%", "motion": "stretches P–O antisymmetrically"}, {"frequency_cm-1": 1267, "symmetry": "A1 (∥ c)", "relative_intensity": 3, "raman_active": true, "kinetic_energy": "O 71%, P 29%", "motion": "stretches P–O antisymmetrically"}, {"frequency_cm-1": 1291, "symmetry": "A2", "relative_intensity": null, "raman_active": false, "kinetic_energy": "O 67%, P 33%", "motion": "stretches P–O antisymmetrically"}]}}, "structure": {"cell": {"a": 8.468, "c": 21.716}, "sites": [["Ge", "6a", 0, 0, -0.0006], ["Ta", "6a", 0, 0, 0.2163], ["P", "18b", 0.0222, 0.2925, 0.104], ["O", "18b", 0.0166, 0.2038, 0.7625], ["O", "18b", 0.0516, 0.2049, 0.0472], ["O", "18b", 0.1608, 0.4727, 0.8279], ["O", "18b", 0.1923, 0.4747, 0.1133]], "relaxed_in": "r²SCAN", "starting_structure": "a calculated one from the Materials Project"}, "ground_state": {"method": "r²SCAN", "program": "dft", "energy_above_hull_meV_per_atom": 0, "magnetic_order": "none"}, "notes_on_the_results": {"notes": ["No line or strength counts as a value, since the structure is unstable.", "The Born charges, as means over directions and each element's atoms, are 4.64 for Ge, 6.81 for Ta, 4.30 for P and −2.03 for O. A line's dipole needn't follow from the mean Born charges, since their principal values run from 3.39 to 5.34 for P and from −4.94 to −0.95 for O.", "An imaginary frequency means that in r²SCAN the crystal would distort along that vibration. Moving the atoms along the vibration at 42i cm⁻¹ would lower the space group to R3.", "The polar mode at 11 cm⁻¹ is so soft that a small error in the forces would move it far."]}, "run_times": {"this_property": ["r²SCAN DFPT Γ-point phonons, permittivity and Born charges with their ground state (34 atoms, 3×3×3 k-mesh, further k-points of its own for the field's response): 1.8 min on 16 vCPUs (Intel Xeon)."]}}